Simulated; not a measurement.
{"formula": "Co2RhGa4", "space_group": "I4/mmm", "property": "electric field gradients and quadrupole couplings", "method": {"name": "r²SCAN", "program": "dft", "known_error": "In our tests on 74 crystals, none a known magnet or with a U, 83 quadrupole couplings lay typically 10% from the measured ones, but small ones can be far off, and in four salts with nearly degenerate d orbitals Fe's Mössbauer splittings were mostly 1.6 to 3 times too large."}, "notes": ["The gradients are for atoms at rest. Vzz is the tensor's principal value of largest size. A coupling is the size of eQVzz/h, for the isotope's tabulated quadrupole moment Q (Stone, IAEA, INDC(NDS)-0833, 2021).", "The gradients are those of the magnetic state, whose order, uneven filling of the orbitals or slight distortion can give a site a gradient or an asymmetry that the structure's symmetry forbids. Where it makes a site's atoms differ, the largest is given. An NQR line leaves out the hyperfine field of that order, which would split it.", "The remaining notes are on the crystal's structure and ground state.", "r²SCAN puts the magnetic metals Cr, Fe and Co too low in energy beside many of their compounds, so one that has been made can seem unstable, most of all where that element is among its competing phases.", "r²SCAN can give a metal moments that are too large, or that the real one lacks, and can choose the wrong order."], "caution": "Some of these results are doubtful; see the notes after them.", "structure": {"cell": {"a": 5.849, "c": 5.654}, "sites": [["Co", "4c", 0, 0.5, 0], ["Rh", "2a", 0, 0, 0], ["Ga", "8f", 0.25, 0.25, 0.25]], "relaxed_in": "r²SCAN", "starting_structure": "a calculated one from the Alexandria database"}, "values": {"sites": {"Co": {"Vzz_1e21_V_per_m2": -3.82, "asymmetry": 0.76, "isotope": "59Co", "quadrupole_coupling_size_MHz": 38.8, "highest_NQR_line_MHz": 7.8}, "Rh": {"Vzz_1e21_V_per_m2": 2.71, "asymmetry": 0.0}, "Ga": {"Vzz_1e21_V_per_m2": 8.72, "asymmetry": 0.15, "Vzz_axis": "at 70° to its shortest bond (to Co)", "isotope": "69Ga", "quadrupole_coupling_size_MHz": 36.0, "highest_NQR_line_MHz": 18.1}}}, "ground_state": {"method": "r²SCAN", "program": "dft", "energy_above_hull_meV_per_atom": 64, "magnetic_order": "antiferromagnetic"}, "notes_on_the_results": {"notes": ["By Löwdin's projections, Ga's p orbital along the axis of Vzz holds 0.65 electrons, and the two across it 0.80 each on average. These counts move charge from anions to cations, so they compare only between sites with like neighbours, and to about 0.03 electron. In our tests an imbalance of under 0.2 electron followed the gradient poorly.", "At Co and Rh, a coarser mesh of k-points may change the gradient by up to a quarter, or by 0.04 × 10²¹ V/m² where it is small."]}, "run_times": {"this_property": ["r²SCAN single point with electric field gradients, 2 runs (7 atoms, spin-polarised): 54 s (1,944 k-points) and 1.7 min (16×16×16 k-mesh) on 16 vCPUs (Intel Xeon).", "r²SCAN single point (7 atoms, 864 k-points, spin-polarised): 23 s on 16 vCPUs (AMD EPYC).", "Together these used 48 vCPU-minutes."]}}